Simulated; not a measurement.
{"formula": "BaGa2O4", "space_group": "P6_3", "property": "lattice thermal conductivity", "of": {"temperature_K": 300}, "method": {"name": "the phonons' Boltzmann equation with three-phonon, four-phonon and isotope scattering, and wave-like tunnelling between branches, on forces from r²SCAN", "program": "The DFT code, phono3py 4.13 and FourPhonon 1.3, with our own scripts for the force constants", "known_error": "In our test of r²SCAN near 300 K on 7 crystals with such strongly damped phonons, it was typically a factor of 1.4 from the measured value, and mostly too low."}, "notes": ["The crystal is taken as perfectly ordered, and any mixing of its elements on one kind of site, as in a solid solution, would usually lower the conductivity, and greatly if their masses differ widely.", "The conductivity is a mean over directions, for the perfect lattice as it is at 0 K, whether or not that survives to this temperature.", "The force constants were fitted to the forces in 48 randomly displaced supercells, with Born charges found by perturbation theory with r²SCAN.", "The strongest bonds set the cubic forces' share, which says little of a loosely held atom.", "The carriers' medians are weighted by the heat that each mode carries, and that of the free path needn't be the product of the other two. These medians follow whichever modes still carry the heat, so more scattering can raise them.", "Branches are counted from the lowest at each wavevector.", "The phonons' mesh has 45 wavevectors, and a listed mode's share of the heat is that of all its equivalent wavevectors together. The modes nearest Γ also stand for the longer waves that the mesh misses, so their shares, and those of the lowest frequencies, depend on the mesh. The four-phonon rates are sampled at random, so the lifetime and share of a mode that is scattered mostly that way can be far off.", "Tunnelling between branches is in the conductivity, and is left out of the shares of the heat and of the medians.", "An element's sites are numbered in the order in which the structure lists them.", "Wavevectors q are in the reciprocal axes of the conventional cell.", "The remaining notes are on the crystal's structure and ground state.", "The gap in r²SCAN is typically 20 to 30% too narrow, by our tests."], "caution": "Some of these results are doubtful; see the notes after them.", "values": {"conductivity_W_per_m_K": 1.2, "conductivity_by_axis_W_per_m_K": {"a": 1.0, "b": 1.0, "c": 1.5}, "isotopically_pure_conductivity_W_per_m_K": 1.2, "conductivity_in_100_nm_grains_W_per_m_K": 1.1, "conductivity_by_axis_within_one_100_nm_grain_W_per_m_K": {"a": 0.95, "b": 0.95, "c": 1.3}, "frequency_below_which_heat_is_carried_in_100_nm_grains_cm-1": {"50%": 36, "90%": 210}, "percent_of_heat_by_the_lowest_three_branches_in_100_nm_grains": 68, "lattice_thermal_diffusivity_mm2_per_s": 0.57, "isochoric_heat_capacity_MJ_per_m3_K": 2.07, "heat_carriers": {"median_free_path_nm": 24, "median_speed_km_per_s": 2.2, "median_lifetime_ps": 10, "percent_of_heat_capacity_that_carries_half_the_heat": 0.37}, "frequency_below_which_heat_is_carried_cm-1": {"50%": 36, "90%": 164}, "percent_of_heat_by_frequency_cm-1": {"0 to 50": 74, "50 to 100": 10, "100 to 150": 5, "150 to 200": 3, "200 to 250": 3, "250 to 300": 3, "over 300": 3}, "percent_of_heat_by_branch": {"1": 22, "2": 39, "3": 14, "4": 0, "5": 0, "6": 0, "7 to 168": 24}, "modes_that_carry_the_most_heat": [{"branch": 2, "at": "q = (1/3, 0, 1/5)", "equivalent_wavevectors": 12, "frequency_cm-1": 36, "speed_km_per_s": 2.3, "lifetime_ps": 11, "percent_of_heat": 20.1}, {"branch": 1, "at": "q = (1/3, 0, 0)", "equivalent_wavevectors": 6, "frequency_cm-1": 29, "speed_km_per_s": 2.2, "lifetime_ps": 13, "percent_of_heat": 14.4}, {"branch": 3, "at": "q = (0, 0, 1/5)", "equivalent_wavevectors": 2, "frequency_cm-1": 36, "speed_km_per_s": 4.3, "lifetime_ps": 16, "percent_of_heat": 12.7}, {"branch": 2, "at": "q = (1/3, 0, 0)", "equivalent_wavevectors": 6, "frequency_cm-1": 31, "speed_km_per_s": 2.4, "lifetime_ps": 7.1, "percent_of_heat": 9.3}, {"branch": 2, "at": "q = (0, 0, 1/5)", "equivalent_wavevectors": 2, "frequency_cm-1": 21, "speed_km_per_s": 2.6, "lifetime_ps": 26, "percent_of_heat": 7.2}, {"branch": 1, "at": "q = (1/3, 0, 1/5)", "equivalent_wavevectors": 12, "frequency_cm-1": 33, "speed_km_per_s": 1.7, "lifetime_ps": 3.5, "percent_of_heat": 3.5}, {"branch": 1, "at": "q = (0, 0, 1/5)", "equivalent_wavevectors": 2, "frequency_cm-1": 19, "speed_km_per_s": 2.4, "lifetime_ps": 9.8, "percent_of_heat": 2.3}, {"branch": 2, "at": "q = (1/3, 0, 2/5)", "equivalent_wavevectors": 12, "frequency_cm-1": 47, "speed_km_per_s": 1.5, "lifetime_ps": 3.3, "percent_of_heat": 1.9}], "heat_capacity_weighted_anharmonic_linewidth_percent_of_frequency": 4.3, "cubic_forces_at_classical_thermal_displacements_percent_of_harmonic": 17, "four_phonon_percent_of_heat_carrying_phonons_scattering": 17, "tunnelling_percent_of_conductivity": 49}, "structure": {"cell": {"a": 10.719, "c": 8.836}, "sites": [["Ba", "2a", 0, 0, 0], ["Ba", "6c", 0.018, 0.5078, 0.4805], ["Ga", "2b", "1/3", "2/3", 0.283], ["Ga", "2b", "1/3", "2/3", 0.7056], ["Ga", "6c", 0.1493, 0.8258, 0.7879], ["Ga", "6c", 0.152, 0.8228, 0.1726], ["O", "2b", "1/3", "2/3", 0.4947], ["O", "6c", 0.0014, 0.6851, 0.6728], ["O", "6c", 0.0072, 0.8327, 0.271], ["O", "6c", 0.0763, 0.7721, 0.9804], ["O", "6c", 0.1696, 0.6672, 0.2295], ["O", "6c", 0.1746, 0.4955, 0.7631]], "relaxed_in": "r²SCAN", "starting_structure": "a calculated one from the Materials Project"}, "ground_state": {"method": "r²SCAN", "program": "dft", "energy_above_hull_meV_per_atom": 6, "magnetic_order": "none"}, "notes_on_the_results": {"notes": ["The conductivity would be 11% higher without four-phonon scattering, and unchanged in the relaxation-time approximation.", "Our own correction for the longest sound waves, which phono3py's mesh samples poorly, gives 12% of the conductivity.", "The grains' walls are taken to scatter every phonon. The conductivity in grains includes 0.58 W/(m K) of tunnelling, which was calculated again with the walls' scattering added to the modes' widths. The values by axis within one grain include tunnelling.", "Tunnelling isn't calculated again for the mean values without four-phonon scattering and with one isotope of each element, but is held at 0.58 W/(m K).", "By the fitted force constants, the lowest optical mode at Γ is 57 cm⁻¹, with 49% of its kinetic energy on Ba (46% on Ba2), 33% on O and 18% on Ga; and the lowest mode of the waves that double the cell, at M, is 40 cm⁻¹, moving the atoms mostly perpendicular to c, with 51% of its kinetic energy on Ba (36% on Ba2 and 15% on Ba1), 32% on Ga (14% on Ga4 and 13% on Ga3) and 17% on O. A mode can be low because its atoms are heavy, so these shares needn't show which atom is held most loosely.", "At 300 K its phonons are strongly damped. Heat then also shifts their frequencies, which is left out, and can change the value by a third or more.", "A separate calculation of its harmonic spectrum, by frozen waves, found no imaginary mode at its own wavevectors.", "The remaining notes are on the crystal's structure and ground state.", "The crystal lies 6 meV per atom above another structure of this formula, one built by analogy with a form of BaFe₂O₄, in space group Cmc2_1."]}, "run_times": {"this_property": ["Drawing of randomly displaced supercells: 8 s on 4 vCPUs (Intel Xeon).", "r²SCAN single point, 13 runs: from 50 s (168 atoms, 2 k-points) to 5.8 min (280 atoms, 1 k-point) on 4 vCPUs, summing to 29 min.", "r²SCAN single point, 28 runs: from 19 s (168 atoms, 2 k-points) to 2.6 min (280 atoms, 4 k-points) on 16 vCPUs, summing to 24 min.", "r²SCAN single point, 11 runs: from 3 s (168 atoms, 2 k-points) to 4 s (280 atoms, 2 k-points) on one H100 GPU, summing to 42 s.", "r²SCAN DFPT permittivity and Born charges with their ground state (56 atoms, 3×3×3 k-mesh, further k-points of its own for the field's response): 70 s on 16 vCPUs (AMD EPYC).", "phono3py and FourPhonon, phonon Boltzmann transport with three-phonon scattering and randomly sampled four-phonon processes, after a fit of force constants to given forces (56 atoms, 45 three-phonon q-points): 14 min on 16 vCPUs (Intel Xeon).", "Together these used 12 vCPU-hours and 42 s of an H100."]}}